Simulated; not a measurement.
{"formula": "Ba2MnSi2O7Cl", "space_group": "P4bm", "property": "band gap", "method": {"name": "HSE06, without phonons or spin–orbit coupling", "program": "dft", "known_error": "In our tests on 44 magnetic insulators of 3d metals, HSE06 missed the measured gap, mostly an edge of absorption, by 0.7 eV on average, and was usually too wide."}, "notes": ["Whether the gap is direct is judged in the zone of the magnetic cell, which is twice as large as the crystal's primitive cell and folds its bands.", "Excitations within a partly filled d shell can absorb light far below this gap.", "The remaining notes are on the crystal's structure and ground state.", "r²SCAN+U can choose the wrong magnetic order, or give one to a crystal that really has none."], "caution": "The crystal's structure or ground state is in some doubt; see the notes after the results.", "values": {"band_gap_eV": 4.11, "gap_type": "indirect", "least_direct_gap_eV": 4.15, "sizes_of_the_largest_moments_within_atomic_spheres_μB": {"Mn": 3.28}}, "structure": {"cell": {"a": 8.519, "c": 5.428}, "sites": [["Ba", "4c", 0.1699, 0.6699, 0], ["Mn", "2a", 0, 0, 0.3813], ["Si", "4c", 0.3703, 0.8703, 0.4778], ["O", "2b", 0.5, 0, 0.3693], ["O", "4c", 0.3703, 0.8703, 0.7712], ["O", "8d", 0.0791, 0.2074, 0.3415], ["Cl", "2a", 0, 0, 0.8513]], "relaxed_in": "r²SCAN+U (U = 1.7 eV on Mn)", "starting_structure": "a measured one from the Crystallography Open Database"}, "ground_state": {"method": "r²SCAN+U", "program": "dft", "energy_above_hull_meV_per_atom": 0, "band_gap_eV": 2.65, "magnetic_order": "antiferromagnetic"}, "notes_on_the_results": {"notes": ["The remaining notes are on the crystal's structure and ground state.", "In rougher runs, whose k-points may differ, another magnetic order lies only 0.5 meV per Mn above the one that is given, and has a gap in r²SCAN+U that is about 0.5 eV narrower."]}, "run_times": {"this_property": ["HSE06 single point with band energies (52 atoms, 8 k-points, bands at 3 k-points, spin-polarised): 65 s on 32 vCPUs (AMD EPYC)."]}}